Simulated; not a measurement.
{"series": "Crystals in P-62m with 3 Ru, 1+2 Si and 3 X in the primitive cell: Hall coefficients", "what_changes": "the element X, and at times its site or the structure's type", "about": "These values are gathered from the members' own records, and the series may have further members that aren't given here. A pair of members is compared in the methods that have both. The methods disagree on it if two put it in opposite orders, each by more than any stated margin, and it's otherwise too close to tell if one is within that margin. Signs are counted likewise. A percentage is null where the mean size is within the margin. Agreement between methods doesn't show that they're right.", "quantities": [{"quantity": "the mean weak-field Hall coefficient at 295 K, for equal mean free paths, in 1e-10 m³/C", "methods_and_checks": ["Plane-wave PAW DFT, on perfect crystals at zero pressure, some of which may really be disordered, or stable only at another pressure or temperature. The main method is r²SCAN. Every method takes the main one's 0 K lattice. The transport is semiclassical, and the scattering isn't calculated: all states are assumed to have equal paths. The mean is a third of the Hall tensor's trace, and is negative for electrons. Our Hall coefficients missed their lab check, which was fixed beforehand for equal paths. In 15 nonmagnetic compounds at room temperature, two of them silicides and none an aluminide, the main method's differed from the measured ones by a median 59%, with one sign wrong, and 5 of 14 elements' signs were wrong too. For equal times the compounds' differed by 57%, with no sign wrong. With the phonons' own scattering they differed by 39%, with no sign wrong, in the 14 that gave a value. Most of the measurements are of films or were read off figures, and three doubtful ones were left out. Other studies of three of our worst misses, which we looked for only afterwards, differ from those used by up to tenfold and lie nearer to ours, so these figures may overstate our errors up to twofold."], "members": [{"member": "ScRuSi (P-62m)", "note": "In HSE06 the program warned of a possible lower state, with a gap or unpaired spins, though true metals can get that warning too. None was searched for. The mean Hall coefficient's sign depends on the scattering: r²SCAN's for equal paths is the opposite of that for equal times, and so may be wrong. In r²SCAN its ρλ differs 15-fold between directions, so a polycrystal's Hall coefficient can lie far from this mean. In HSE06 it conducts so poorly in some direction that the Hall components with the current or the Hall voltage along it, and so their mean, may be numerically unsure. In r²SCAN the Hall tensor's terms change sharply with energy, which our row of energies may not resolve, so at 295 K it may be 10% off or more.", "r²SCAN": -8.02, "PBEsol": -12.3, "LAK": 1.75, "HSE06": 8.89, "r²SCAN with spin–orbit coupling": -8.56}, {"member": "ZrRuSi (P-62m)", "note": "In HSE06 the program warned of a possible lower state, with a gap or unpaired spins, though true metals can get that warning too. None was searched for. In r²SCAN its ρλ differs 6.2-fold between directions, so a polycrystal's Hall coefficient can lie far from this mean.", "r²SCAN": -3.22, "PBEsol": -2.76, "LAK": -3.44, "HSE06": -3.98, "r²SCAN with spin–orbit coupling": -3.19}, {"member": "HfRuSi (P-62m)", "note": "In HSE06 the program warned of a possible lower state, with a gap or unpaired spins, though true metals can get that warning too. None was searched for. In r²SCAN its ρλ differs 6.7-fold between directions, so a polycrystal's Hall coefficient can lie far from this mean.", "r²SCAN": -4.57, "PBEsol": -3.76, "LAK": -5.1, "HSE06": -6.2, "r²SCAN with spin–orbit coupling": -4.7}], "agreement": {"margin": 0.05, "all methods": {"on_each_member's_sign": {"agree": 2, "disagree": 1}, "on_each_pair's_order": {"agree": 1, "disagree": 2}}, "PBEsol against r²SCAN": {"on_each_member's_sign": {"agree": 3, "disagree": 0}, "on_each_pair's_order": {"agree": 3, "disagree": 0}, "mean_difference": -1.0, "mean_absolute_difference_as_percent_of_the_mean_size": 35.1, "mean_absolute_difference_in_changes_between_members_as_percent_of_their_mean_size": 106.0}, "LAK against r²SCAN": {"on_each_member's_sign": {"agree": 2, "disagree": 1}, "on_each_pair's_order": {"agree": 1, "disagree": 2}, "mean_difference": 3.01, "mean_absolute_difference_as_percent_of_the_mean_size": 66.5, "mean_absolute_difference_in_changes_between_members_as_percent_of_their_mean_size": 214.6}, "HSE06 against r²SCAN": {"on_each_member's_sign": {"agree": 2, "disagree": 1}, "on_each_pair's_order": {"agree": 1, "disagree": 2}, "mean_difference": 4.84, "mean_absolute_difference_as_percent_of_the_mean_size": 122.1, "mean_absolute_difference_in_changes_between_members_as_percent_of_their_mean_size": 386.3}, "r²SCAN with spin–orbit coupling against r²SCAN": {"on_each_member's_sign": {"agree": 3, "disagree": 0}, "on_each_pair's_order": {"agree": 3, "disagree": 0}, "mean_difference": -0.213, "mean_absolute_difference_as_percent_of_the_mean_size": 4.4, "mean_absolute_difference_in_changes_between_members_as_percent_of_their_mean_size": 11.9}}}, {"quantity": "the mean weak-field Hall coefficient at 295 K, for equal relaxation times, in 1e-10 m³/C", "methods_and_checks": ["Plane-wave PAW DFT, on perfect crystals at zero pressure, some of which may really be disordered, or stable only at another pressure or temperature. The main method is r²SCAN. Every method takes the main one's 0 K lattice. The transport is semiclassical, and the scattering isn't calculated: all states are assumed to have equal times. The mean is a third of the Hall tensor's trace, and is negative for electrons. Our Hall coefficients missed their lab check, which was fixed beforehand for equal paths. In 15 nonmagnetic compounds at room temperature, two of them silicides and none an aluminide, the main method's differed from the measured ones by a median 59%, with one sign wrong, and 5 of 14 elements' signs were wrong too. For equal times the compounds' differed by 57%, with no sign wrong. With the phonons' own scattering they differed by 39%, with no sign wrong, in the 14 that gave a value. Most of the measurements are of films or were read off figures, and three doubtful ones were left out. Other studies of three of our worst misses, which we looked for only afterwards, differ from those used by up to tenfold and lie nearer to ours, so these figures may overstate our errors up to twofold."], "members": [{"member": "ScRuSi (P-62m)", "note": "In HSE06 the program warned of a possible lower state, with a gap or unpaired spins, though true metals can get that warning too. None was searched for. The mean Hall coefficient's sign depends on the scattering: r²SCAN's for equal paths is the opposite of that for equal times, and so may be wrong. In r²SCAN its ρλ differs 15-fold between directions, so a polycrystal's Hall coefficient can lie far from this mean. In HSE06 it conducts so poorly in some direction that the Hall components with the current or the Hall voltage along it, and so their mean, may be numerically unsure. In r²SCAN the Hall tensor's terms change sharply with energy, which our row of energies may not resolve, so at 295 K it may be 10% off or more.", "r²SCAN": 11.1, "PBEsol": 6.54, "LAK": 13.7, "HSE06": 15.9, "r²SCAN with spin–orbit coupling": 11.8}, {"member": "ZrRuSi (P-62m)", "note": "In HSE06 the program warned of a possible lower state, with a gap or unpaired spins, though true metals can get that warning too. None was searched for. In r²SCAN its ρλ differs 6.2-fold between directions, so a polycrystal's Hall coefficient can lie far from this mean.", "r²SCAN": -3.03, "PBEsol": -2.52, "LAK": -3.25, "HSE06": -3.37, "r²SCAN with spin–orbit coupling": -3.06}, {"member": "HfRuSi (P-62m)", "note": "In HSE06 the program warned of a possible lower state, with a gap or unpaired spins, though true metals can get that warning too. None was searched for. In r²SCAN its ρλ differs 6.7-fold between directions, so a polycrystal's Hall coefficient can lie far from this mean.", "r²SCAN": -3.44, "PBEsol": -3.24, "LAK": -3.35, "HSE06": -3.77, "r²SCAN with spin–orbit coupling": -3.45}], "agreement": {"margin": 0.05, "all methods": {"on_each_member's_sign": {"agree": 3, "disagree": 0}, "on_each_pair's_order": {"agree": 3, "disagree": 0}}, "PBEsol against r²SCAN": {"on_each_member's_sign": {"agree": 3, "disagree": 0}, "on_each_pair's_order": {"agree": 3, "disagree": 0}, "mean_difference": -1.28, "mean_absolute_difference_as_percent_of_the_mean_size": 30.0, "mean_absolute_difference_in_changes_between_members_as_percent_of_their_mean_size": 34.9}, "LAK against r²SCAN": {"on_each_member's_sign": {"agree": 3, "disagree": 0}, "on_each_pair's_order": {"agree": 3, "disagree": 0}, "mean_difference": 0.823, "mean_absolute_difference_as_percent_of_the_mean_size": 16.6, "mean_absolute_difference_in_changes_between_members_as_percent_of_their_mean_size": 19.4}, "HSE06 against r²SCAN": {"on_each_member's_sign": {"agree": 3, "disagree": 0}, "on_each_pair's_order": {"agree": 3, "disagree": 0}, "mean_difference": 1.38, "mean_absolute_difference_as_percent_of_the_mean_size": 31.1, "mean_absolute_difference_in_changes_between_members_as_percent_of_their_mean_size": 35.4}, "r²SCAN with spin–orbit coupling against r²SCAN": {"on_each_member's_sign": {"agree": 3, "disagree": 0}, "on_each_pair's_order": {"agree": 3, "disagree": 0}, "mean_difference": 0.22, "mean_absolute_difference_as_percent_of_the_mean_size": 4.2, "mean_absolute_difference_in_changes_between_members_as_percent_of_their_mean_size": 5.0}}}, {"quantity": "the transverse magnetoresistance at 295 K, in 10 T and for a path of 10 nm, in %", "methods_and_checks": ["Plane-wave PAW DFT, on perfect crystals at zero pressure, some of which may really be disordered, or stable only at another pressure or temperature. The main method is r²SCAN. Every method takes the main one's 0 K lattice. The transport is semiclassical, and the scattering isn't calculated: all states are assumed to have equal paths. It's a mean over three axes at right angles, and has no lab check."], "members": [{"member": "ScRuSi (P-62m)", "note": "In HSE06 the program warned of a possible lower state, with a gap or unpaired spins, though true metals can get that warning too. None was searched for.", "r²SCAN": 1.6, "PBEsol": 1.5, "LAK": 1.4, "HSE06": 1.3, "r²SCAN with spin–orbit coupling": 1.3}, {"member": "ZrRuSi (P-62m)", "note": "In HSE06 the program warned of a possible lower state, with a gap or unpaired spins, though true metals can get that warning too. None was searched for.", "r²SCAN": 1.8, "PBEsol": 1.8, "LAK": 1.8, "HSE06": 1.7, "r²SCAN with spin–orbit coupling": 1.7}, {"member": "HfRuSi (P-62m)", "note": "In HSE06 the program warned of a possible lower state, with a gap or unpaired spins, though true metals can get that warning too. None was searched for.", "r²SCAN": 1.8, "PBEsol": 1.8, "LAK": 1.8, "HSE06": 1.7, "r²SCAN with spin–orbit coupling": 1.7}], "agreement": {"margin": 0.01, "all methods": {"on_each_member's_sign": {"agree": 3, "disagree": 0}, "on_each_pair's_order": {"agree": 2, "disagree": 0, "too_close_to_tell": 1}}, "PBEsol against r²SCAN": {"on_each_member's_sign": {"agree": 3, "disagree": 0}, "on_each_pair's_order": {"agree": 2, "disagree": 0, "too_close_to_tell": 1}, "mean_difference": -0.0333, "mean_absolute_difference_as_percent_of_the_mean_size": 1.9, "mean_absolute_difference_in_changes_between_members_as_percent_of_their_mean_size": 50.0}, "LAK against r²SCAN": {"on_each_member's_sign": {"agree": 3, "disagree": 0}, "on_each_pair's_order": {"agree": 2, "disagree": 0, "too_close_to_tell": 1}, "mean_difference": -0.0667, "mean_absolute_difference_as_percent_of_the_mean_size": 3.8, "mean_absolute_difference_in_changes_between_members_as_percent_of_their_mean_size": 100.0}, "HSE06 against r²SCAN": {"on_each_member's_sign": {"agree": 3, "disagree": 0}, "on_each_pair's_order": {"agree": 2, "disagree": 0, "too_close_to_tell": 1}, "mean_difference": -0.167, "mean_absolute_difference_as_percent_of_the_mean_size": 9.6, "mean_absolute_difference_in_changes_between_members_as_percent_of_their_mean_size": 100.0}, "r²SCAN with spin–orbit coupling against r²SCAN": {"on_each_member's_sign": {"agree": 3, "disagree": 0}, "on_each_pair's_order": {"agree": 2, "disagree": 0, "too_close_to_tell": 1}, "mean_difference": -0.167, "mean_absolute_difference_as_percent_of_the_mean_size": 9.6, "mean_absolute_difference_in_changes_between_members_as_percent_of_their_mean_size": 100.0}}}]}